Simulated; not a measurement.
{"formula": "Sr2AgAu2", "space_group": "Immm", "property": "relaxed structure and formation energy", "method": {"name": "r²SCAN", "program": "dft", "known_error": "On alloys and other crystals with few anions or none in our tests, it missed measured formation enthalpies by 0.05 eV per atom and volumes by 1.5% on average. Its competing phases and elements may have used any of our builds. Put on one zero, their energies agreed within 0.13 meV per atom in nine of ten, but about one magnetic run in fifty ended in another state."}, "notes": ["The values with spin–orbit coupling rest on a further run, with no atom moved. All the others leave it out.", "The hull is built from a list of measured and predicted phases of these elements, in the same method. Most of those were relaxed by a learned potential and then loosely by DFT, which in a few left the potential's cell as it was.", "In our tests the cohesive energies of 22 transition metals missed by 0.4 eV per atom on average, and a compound carries its elements' errors in proportion.", "The states at the Fermi level are averaged over about 0.1 eV.", "The formation energy is relative to fcc Sr (ferromagnetic in r²SCAN, unlike the real metal; the moments lower that metal by about 8 meV per Sr atom), fcc Ag and fcc Au."], "values": {"formation_energy_eV_per_atom": -0.641, "energy_above_hull_meV_per_atom": 33, "cohesive_energy_eV_per_atom": 3.3, "band_gap_eV": 0.0, "states_at_fermi_level_per_eV_per_atom": 0.44, "unenhanced_sommerfeld_coefficient_mJ_per_K2_per_mol_of_atoms": 1.04, "density_g_per_cm3": 8.46, "volume_Å3_per_atom": 26.59, "magnetic_order": "none", "formation_energy_with_spin_orbit_eV_per_atom": -0.638, "band_gap_with_spin_orbit_eV": 0.0, "states_at_fermi_level_with_spin_orbit_per_eV_per_atom": 0.48, "dimensions_of_bonding": 3, "is_polar": false, "nearest_neighbours_Å": {"Au–Au": 2.9, "Ag–Au": 2.92, "Sr–Au": 3.21}, "neighbours": {"Sr": "6 Au (2 at 3.21 and 4 at 3.25 Å), 4 Ag (2 at 3.40 and 2 at 3.85 Å) and 1 Sr at 3.77 Å", "Ag": "4 Au at 2.92 Å and 8 Sr (4 at 3.40 and 4 at 3.85 Å)", "Au": "1 Au at 2.90 Å, 2 Ag at 2.92 Å and 6 Sr (2 at 3.21 and 4 at 3.25 Å)"}, "lowest_mixture_of_other_formulas": [{"formula": "SrAgAu", "space_group": "Pnma", "share_of_atoms": 0.6, "formation_energy_eV_per_atom": -0.576, "structure_is_by_analogy": true}, {"formula": "SrAu", "space_group": "P2_1/m", "share_of_atoms": 0.4, "formation_energy_eV_per_atom": -0.822, "structure_is_from": "the Materials Project"}], "energy_above_that_mixture_meV_per_atom": 33}, "structure": {"cell": {"a": 4.429, "b": 6.716, "c": 8.937}, "sites": [["Sr", "4i", 0, 0, 0.2889], ["Ag", "2b", 0, 0.5, 0.5], ["Au", "4g", 0, 0.2843, 0]], "relaxed_in": "r²SCAN", "before_relaxation": {"source": "a calculated one from the Open Quantum Materials Database", "space_group": "C2/m", "cell": {"a": 9.73, "b": 6.79, "c": 4.529, "beta": 116.26}, "sites": [["Sr", "4i", 0.288, 0, 0.7896], ["Ag", "2a", 0, 0, 0], ["Au", "4h", 0, 0.2863, 0.5]]}}, "notes_on_the_results": {"notes": ["DFT reaches this structure both by itself and after a learned potential has taken the relaxation's first steps. No distortion of lower symmetry was looked for, except any that an order of spins or orbitals brings, so the crystal may be unstable against one.", "The crystal's relaxation began in space group C2/m with 5 atoms in the primitive cell, and ended within 0.03 Å of the higher symmetry of space group Immm.", "Another structure of this formula, one from Alexandria in space group C2/m, lies 14 meV per atom below the crystal. That structure has a formation energy of −0.655 eV per atom and 27.1 Å³ per atom, and is listed with 10 atoms in its primitive cell. On its own mesh of k-points, that structure's gap is zero in r²SCAN.", "No lower state came from starting with parallel spins."]}, "run_times": {"relaxation_and_ground_state": ["The learned potential PET-MAD, first guess at the structure, which DFT may not use (5 atoms): 14 s on 4 vCPUs (Intel Xeon).", "r²SCAN single point, 5 runs (5 atoms): from 9 s (256 k-points, light settings) to 15 s (256 k-points, spin-polarised, light settings) on 4 vCPUs (AMD EPYC), summing to 59 s.", "r²SCAN relaxation, 2 runs (5 atoms, 5 steps): 10 s (288 k-points) and 15 s (648 k-points) on 16 vCPUs (AMD EPYC).", "r²SCAN relaxation (5 atoms, 120 k-points, 4 steps): 13 s on 4 vCPUs (AMD EPYC).", "r²SCAN single point with band energies (5 atoms, 360 k-points, bands at 244 k-points): 25 s on 4 vCPUs (AMD EPYC).", "r²SCAN single point with density of states (5 atoms, 192 k-points, 1,536-point k-mesh for the density of states): 22 s on 4 vCPUs (AMD EPYC).", "r²SCAN+SOC single point with density of states (5 atoms, 192 k-points, 1,536-point k-mesh for the density of states): 23 s on 16 vCPUs (AMD EPYC).", "Together these used 22 vCPU-minutes."]}}